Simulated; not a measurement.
{"formula": "BaBiCuSe3", "space_group": "P2_1/m", "property": "electric field gradients and quadrupole couplings", "method": {"name": "r²SCAN+rVV10", "program": "dft", "known_error": "In our tests on 74 crystals, 83 quadrupole couplings of various elements lay typically 10% from the measured ones, and within 25% four times in five, though small ones can be far off."}, "notes": ["The gradients are for atoms at rest. Vzz is the tensor's principal value of largest size. A coupling is the size of eQVzz/h, for the isotope's tabulated quadrupole moment Q (Stone, IAEA, INDC(NDS)-0833, 2021, and for Bi arXiv:2503.19488). A site's number counts its element's sites in the structure's order. The gradients are calculated with harder PAW data than usual, which can change the gradients at elements other than Bi by about a tenth.", "Spin–orbit coupling is left out, which can move the gradients at and beside Bi. In our tests it moved some heavy elements' by next to nothing, and Bi's in Bi₂Se₃ by over half.", "The remaining notes are on the crystal's structure and ground state.", "The ground state's two gaps alone don't show whether spin–orbit coupling has inverted the bands.", "r²SCAN+rVV10 puts Cu's and Ag's filled d levels too high, so such a compound's gap is typically 0.6 to 1.1 eV too narrow, and can close.", "With spin–orbit coupling a gap in r²SCAN+rVV10 is usually too narrow, unless the bands are inverted, so it needn't be nearer the real one than the gap without."], "caution": "The crystal's structure or ground state is in some doubt; see the notes after the results.", "structure": {"cell": {"a": 8.942, "b": 4.189, "c": 9.164, "beta": 104.28}, "sites": [["Ba", "2e", 0.1844, 0.25, 0.2452], ["Bi", "2e", 0.6685, 0.25, 0.1574], ["Cu", "2e", 0.0721, 0.25, 0.5795], ["Se", "2e", 0.1084, 0.25, 0.8645], ["Se", "2e", 0.5568, 0.25, 0.8248], ["Se", "2e", 0.7912, 0.25, 0.4789]], "relaxed_in": "r²SCAN+rVV10", "starting_structure": "a calculated one from the Alexandria database"}, "values": {"sites": {"Ba": {"Vzz_1e21_V_per_m2": -3.66, "asymmetry": 0.37, "isotope": "137Ba", "quadrupole_coupling_size_MHz": 20.9, "highest_NQR_line_MHz": 10.7}, "Bi": {"Vzz_1e21_V_per_m2": -11.4, "asymmetry": 0.14, "Vzz_axis": "towards a neighbouring Se", "isotope": "209Bi", "quadrupole_coupling_size_MHz": 116, "highest_NQR_line_MHz": 19.3}, "Cu": {"Vzz_1e21_V_per_m2": 1.74, "asymmetry": 0.1, "isotope": "63Cu", "quadrupole_coupling_size_MHz": 9.27, "highest_NQR_line_MHz": 4.64}, "Se1": {"Vzz_1e21_V_per_m2": -7.28, "asymmetry": 0.01}, "Se2": {"Vzz_1e21_V_per_m2": -2.07, "asymmetry": 0.18}, "Se3": {"Vzz_1e21_V_per_m2": 4.82, "asymmetry": 0.25}}}, "ground_state": {"method": "r²SCAN+rVV10", "program": "dft", "energy_above_hull_meV_per_atom": 14, "magnetic_order": "none"}, "notes_on_the_results": {"notes": ["By Löwdin's projections, Bi's p orbital along the axis of Vzz holds 0.77 electrons, and the two across it 0.74 each on average. These counts move charge from anions to cations, so they compare only between sites with like neighbours, and to about 0.03 electron. In our tests an imbalance of under 0.2 electron followed the gradient poorly.", "The remaining notes are on the crystal's structure and ground state.", "The crystal lies 14 meV per atom above another structure of this formula, one built by analogy with a form of BaLaCuSe₃, in space group Pnma."]}, "run_times": {"this_property": ["r²SCAN+rVV10 single point with electric field gradients (12 atoms, 120 k-points, 800 eV cutoff): 37 s on 16 vCPUs (AMD EPYC).", "r²SCAN+rVV10 single point (12 atoms, 120 k-points): 28 s on 16 vCPUs (AMD EPYC).", "Together these used 17 vCPU-minutes."]}}